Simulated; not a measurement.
{"series": "Hyperfine couplings: oxygen vacancies in amorphous InGaZnO₄", "what_changes": "the site", "about": "These values are gathered from the members' own records, and the series may have further members that aren't given here. A pair of members is compared in the methods that have both. The methods disagree on it if two put it in opposite orders, each by more than any stated margin, and it's otherwise too close to tell if one is within that margin. Signs are counted likewise. A percentage is null where the mean size is within the margin. Agreement between methods doesn't show that they're right.", "quantities": [{"quantity": "the standard deviation of the whole ESR pattern at charge +1, in mT", "methods_and_checks": ["Plane-wave PAW DFT in VASP 6.6.1, with the potentials In_d, Ga_d_GW, Zn, O and H, at 450 eV, in a periodic amorphous cell of about 72 metal atoms, made self-consistent at the one k-point (¼, ¼, ¼). Each run begins with a rough one in PBEsol, which in a charged cell gives a BRMIX warning, as it starts from neutral atoms. Every run is a single point at a structure that r²SCAN relaxed in our DFT code, in a cell that a learned potential had quenched. A defect's structure is a minimum from a search about one site. It needn't be the lowest there, nor its charge the stable one. The cell has one defect for about 100 O, and a uniform background cancels any charge. Its O are matched to the perfect film's by the least movement, which also names any vacant site, and a distance from the defect is from the nearest of that site and its H. r²SCAN and LAK are meta-GGAs, and HSE06 is a screened hybrid. A hyperfine coupling, as ESR or ENDOR sees it, is between the cell's one unpaired electron and a nucleus, with the atoms at rest, scalar relativity and no spin–orbit coupling. It has an isotropic (Fermi contact) part and a dipolar one, and its principal values include both. The core's polarisation is included for O, and left out for the metals. The nuclear g-factors are 5.586 for ¹H, −0.758 for ¹⁷O, 1.231 for ¹¹⁵In, 1.344 for ⁶⁹Ga and 0.350 for ⁶⁷Zn, from PySCF's table. An atom's spin is that within its own sphere, so the atoms' spins add up to less than one, and H's small sphere holds only about 37% of a neutral H atom's. The spread is the share of the atoms over which the spin lies, by the participation ratio of their spins' sizes. The pattern's standard deviation is that in field of all the ESR lines together, resolved splittings included, from the couplings of all the cell's In, Ga and H, taken as those isotopes, over all directions, at a g of 2 and in a much greater field. It isn't one line's width, and where one nucleus gives most of it, ESR may see separate lines. In, Ga and Zn count as bonded to O within 2.65, 2.35 and 2.5 Å, and to H within 2.45, 2.2 and 2.25, and H to O within 1.3. Such a form is almost never the stable one, and many sites have none. Of about 2,100, 99% lay over the mean of the two neighbouring charges in HSE06, and a neutral H atom by 1.7 to 3.2 eV. In eight small radicals in r²SCAN, each element's largest principal values were on average within 3% of those of PySCF with all electrons. In another, whose spin lies in a p orbital of O, r²SCAN's isotropic part there was 50% too large, and HSE06's 4%. At a Zn with spin in its d shell, the core's term that is left out can exceed the isotropic coupling. In six defects' cells in r²SCAN, four k-points moved the largest isotropic coupling by at most 3%, though in three the gap closed, so a larger cell, which wasn't tried, might not hold the electron so. LAK's and HSE06's values are at r²SCAN's structure, and would differ at their own. No second code has repeated a film. Against the largest principal values at ten nuclei, of interstitial Zn in ZnSe, H in CaF₂, muonium in MgO and the radicals ZnH, GaO and InO, HSE06's median miss was 5%, with eight within 30%, which passes our bars of 15% and three quarters. r²SCAN's was 5%, and LAK's 6%. But the only Ga and In among them, in GaO and InO, were 46 and 68% too small in HSE06, 30 and 44% in r²SCAN, and 10 and 12% in LAK. We found no measured coupling of a vacancy, or in a film."], "members": [{"member": "cell 1, site 119", "note": "Its form is shallow in r²SCAN, and may ionise in a larger cell. Its form lies over another that a wider search found at its site.", "r²SCAN": 472.1, "LAK": 491.1, "HSE06": 509.7}, {"member": "cell 1, site 119, from a later search", "r²SCAN": 283.4, "LAK": 286.2, "HSE06": 299.8}, {"member": "cell 1, site 157", "note": "Its form is shallow in r²SCAN, and may ionise in a larger cell.", "r²SCAN": 31.4, "LAK": 30.1, "HSE06": 32.9}, {"member": "cell 1, site 162", "r²SCAN": 253.6, "LAK": 253.8, "HSE06": 274.2}, {"member": "cell 1, site 77", "note": "Its form is shallow in r²SCAN, and may ionise in a larger cell.", "r²SCAN": 436.7, "LAK": 460.0, "HSE06": 507.7}, {"member": "cell 1, site 94", "note": "Its form is shallow in r²SCAN, and may ionise in a larger cell.", "r²SCAN": 296.6, "LAK": 305.1, "HSE06": 320.9}, {"member": "cell 1, site 97", "note": "Its form is shallow in r²SCAN, and may ionise in a larger cell.", "r²SCAN": 95.4, "LAK": 99.4, "HSE06": 98.7}, {"member": "cell 2, site 100", "note": "Its form is shallow in r²SCAN, and may ionise in a larger cell.", "r²SCAN": 352.9, "LAK": 351.1, "HSE06": 393.1}, {"member": "cell 2, site 136", "note": "Its form is shallow in r²SCAN, and may ionise in a larger cell.", "r²SCAN": 8.9, "LAK": 6.2, "HSE06": 7.0}, {"member": "cell 2, site 148", "note": "Its form is shallow in r²SCAN, and may ionise in a larger cell. Its form relaxes to another structure in HSE06, and ionises."}, {"member": "cell 2, site 164", "note": "Its form is shallow in r²SCAN, and may ionise in a larger cell.", "r²SCAN": 87.6, "LAK": 86.6, "HSE06": 88.6}, {"member": "cell 2, site 83", "note": "Its form is shallow in r²SCAN, and may ionise in a larger cell.", "r²SCAN": 97.8, "LAK": 102.1, "HSE06": 100.5}, {"member": "cell 2, site 89", "r²SCAN": 178.5, "LAK": 188.8, "HSE06": 186.1}, {"member": "cell 3, site 110", "r²SCAN": 379.7, "LAK": 374.0, "HSE06": 397.2}, {"member": "cell 3, site 113", "r²SCAN": 185.6, "LAK": 182.2, "HSE06": 199.6}, {"member": "cell 3, site 119", "note": "Its form is shallow in r²SCAN, and may ionise in a larger cell. Its form lies over another that a wider search found at its site.", "r²SCAN": 69.6, "LAK": 71.7, "HSE06": 70.8}, {"member": "cell 3, site 119, from a later search", "note": "Its form is shallow in r²SCAN, and may ionise in a larger cell.", "r²SCAN": 71.9, "LAK": 73.2, "HSE06": 71.8}, {"member": "cell 3, site 145", "r²SCAN": 51.9, "LAK": 53.7, "HSE06": 55.0}, {"member": "cell 3, site 151", "r²SCAN": 304.3, "LAK": 308.5, "HSE06": 331.1}, {"member": "cell 3, site 72", "r²SCAN": 82.7, "LAK": 78.9, "HSE06": 84.4}, {"member": "cell 4, site 102", "r²SCAN": 44.0, "LAK": 44.3, "HSE06": 46.6}, {"member": "cell 4, site 106", "r²SCAN": 77.7, "LAK": 82.3, "HSE06": 80.3}, {"member": "cell 4, site 162", "note": "Its form is shallow in r²SCAN, and may ionise in a larger cell.", "r²SCAN": 84.2, "LAK": 88.8, "HSE06": 87.3}, {"member": "cell 4, site 92", "r²SCAN": 113.5, "LAK": 100.5, "HSE06": 123.1}, {"member": "cell 5, site 102", "note": "Its form is shallow in r²SCAN, and may ionise in a larger cell.", "r²SCAN": 311.6, "LAK": 310.3, "HSE06": 343.5}, {"member": "cell 5, site 159", "r²SCAN": 334.1, "LAK": 322.9, "HSE06": 346.4}, {"member": "cell 5, site 89", "note": "Its form is shallow in r²SCAN, and may ionise in a larger cell.", "r²SCAN": 287.5, "LAK": 292.1, "HSE06": 314.8}, {"member": "cell 5, site 92", "note": "Its form is shallow in r²SCAN, and may ionise in a larger cell.", "r²SCAN": 181.5, "LAK": 174.0, "HSE06": 204.4}, {"member": "cell 5, site 96", "note": "Its form is shallow in r²SCAN, and may ionise in a larger cell.", "r²SCAN": 84.9, "LAK": 81.6, "HSE06": 87.3}, {"member": "cell 6, site 119", "r²SCAN": 68.5, "LAK": 60.1, "HSE06": 79.0}, {"member": "cell 6, site 131", "note": "Its form relaxes to another structure in HSE06, and ionises.", "r²SCAN": 45.8, "LAK": 47.0, "HSE06": 48.6}, {"member": "cell 6, site 132", "r²SCAN": 11.5, "LAK": 7.4, "HSE06": 9.2}, {"member": "cell 6, site 149", "note": "Its form is shallow in r²SCAN, and may ionise in a larger cell.", "r²SCAN": 208.8, "LAK": 196.2, "HSE06": 220.0}, {"member": "cell 6, site 161", "note": "Its form is shallow in r²SCAN, and may ionise in a larger cell.", "r²SCAN": 101.3, "LAK": 103.6, "HSE06": 103.0}, {"member": "cell 6, site 92", "note": "Its form is shallow in r²SCAN, and may ionise in a larger cell.", "r²SCAN": 334.8, "LAK": 331.6, "HSE06": 365.3}, {"member": "cell 7, site 105", "r²SCAN": 290.3, "LAK": 288.3, "HSE06": 310.4}, {"member": "cell 7, site 114", "r²SCAN": 49.7, "LAK": 49.7, "HSE06": 50.2}, {"member": "cell 7, site 117", "r²SCAN": 86.6, "LAK": 88.8, "HSE06": 87.9}, {"member": "cell 7, site 124", "note": "Its form is shallow in r²SCAN, and may ionise in a larger cell.", "r²SCAN": 58.4, "LAK": 55.5, "HSE06": 57.4}, {"member": "cell 7, site 140", "note": "Its form lies over another that a wider search found at its site.", "r²SCAN": 108.4, "LAK": 102.5, "HSE06": 118.5}, {"member": "cell 7, site 140, from a later search", "note": "Its form is shallow in r²SCAN, and may ionise in a larger cell.", "r²SCAN": 106.7, "LAK": 104.0, "HSE06": 111.8}, {"member": "cell 7, site 145", "note": "Its form is shallow in r²SCAN, and may ionise in a larger cell.", "r²SCAN": 190.6, "LAK": 182.4, "HSE06": 206.8}, {"member": "cell 7, site 153", "r²SCAN": 74.2, "LAK": 72.8, "HSE06": 75.7}, {"member": "cell 8, site 101", "r²SCAN": 259.6, "LAK": 250.9, "HSE06": 286.1}, {"member": "cell 8, site 111", "note": "Its form is shallow in r²SCAN, and may ionise in a larger cell.", "r²SCAN": 185.5, "LAK": 185.7, "HSE06": 213.3}, {"member": "cell 8, site 114", "note": "Its form lies over another that a wider search found at its site.", "r²SCAN": 40.9, "LAK": 40.2, "HSE06": 41.1}, {"member": "cell 8, site 114, from a later search", "r²SCAN": 60.6, "LAK": 58.7, "HSE06": 60.1}, {"member": "cell 8, site 121", "note": "Its form is shallow in r²SCAN, and may ionise in a larger cell.", "r²SCAN": 87.7, "LAK": 90.1, "HSE06": 89.8}, {"member": "cell 8, site 126", "r²SCAN": 59.9, "LAK": 61.8, "HSE06": 62.7}, {"member": "cell 8, site 155", "note": "Its form is shallow in r²SCAN, and may ionise in a larger cell.", "r²SCAN": 329.8, "LAK": 333.7, "HSE06": 357.1}, {"member": "cell 8, site 160", "note": "Its form is shallow in r²SCAN, and may ionise in a larger cell. Its form lies over another that a wider search found at its site.", "r²SCAN": 234.4, "LAK": 222.9, "HSE06": 259.2}, {"member": "cell 8, site 160, from a later search", "note": "Its form is shallow in r²SCAN, and may ionise in a larger cell.", "r²SCAN": 476.1, "LAK": 492.4, "HSE06": 538.2}, {"member": "cell 8, site 93", "r²SCAN": 450.9, "LAK": 470.8, "HSE06": 474.1}]}, {"quantity": "¹¹⁵In's isotropic coupling at the metal with the most spin at charge +1, in MHz", "methods_and_checks": ["Plane-wave PAW DFT in VASP 6.6.1, with the potentials In_d, Ga_d_GW, Zn, O and H, at 450 eV, in a periodic amorphous cell of about 72 metal atoms, made self-consistent at the one k-point (¼, ¼, ¼). Each run begins with a rough one in PBEsol, which in a charged cell gives a BRMIX warning, as it starts from neutral atoms. Every run is a single point at a structure that r²SCAN relaxed in our DFT code, in a cell that a learned potential had quenched. A defect's structure is a minimum from a search about one site. It needn't be the lowest there, nor its charge the stable one. The cell has one defect for about 100 O, and a uniform background cancels any charge. Its O are matched to the perfect film's by the least movement, which also names any vacant site, and a distance from the defect is from the nearest of that site and its H. r²SCAN and LAK are meta-GGAs, and HSE06 is a screened hybrid. A hyperfine coupling, as ESR or ENDOR sees it, is between the cell's one unpaired electron and a nucleus, with the atoms at rest, scalar relativity and no spin–orbit coupling. It has an isotropic (Fermi contact) part and a dipolar one, and its principal values include both. The core's polarisation is included for O, and left out for the metals. The nuclear g-factors are 5.586 for ¹H, −0.758 for ¹⁷O, 1.231 for ¹¹⁵In, 1.344 for ⁶⁹Ga and 0.350 for ⁶⁷Zn, from PySCF's table. An atom's spin is that within its own sphere, so the atoms' spins add up to less than one, and H's small sphere holds only about 37% of a neutral H atom's. The spread is the share of the atoms over which the spin lies, by the participation ratio of their spins' sizes. The pattern's standard deviation is that in field of all the ESR lines together, resolved splittings included, from the couplings of all the cell's In, Ga and H, taken as those isotopes, over all directions, at a g of 2 and in a much greater field. It isn't one line's width, and where one nucleus gives most of it, ESR may see separate lines. In, Ga and Zn count as bonded to O within 2.65, 2.35 and 2.5 Å, and to H within 2.45, 2.2 and 2.25, and H to O within 1.3. Such a form is almost never the stable one, and many sites have none. Of about 2,100, 99% lay over the mean of the two neighbouring charges in HSE06, and a neutral H atom by 1.7 to 3.2 eV. In eight small radicals in r²SCAN, each element's largest principal values were on average within 3% of those of PySCF with all electrons. In another, whose spin lies in a p orbital of O, r²SCAN's isotropic part there was 50% too large, and HSE06's 4%. At a Zn with spin in its d shell, the core's term that is left out can exceed the isotropic coupling. In six defects' cells in r²SCAN, four k-points moved the largest isotropic coupling by at most 3%, though in three the gap closed, so a larger cell, which wasn't tried, might not hold the electron so. LAK's and HSE06's values are at r²SCAN's structure, and would differ at their own. No second code has repeated a film. Against the largest principal values at ten nuclei, of interstitial Zn in ZnSe, H in CaF₂, muonium in MgO and the radicals ZnH, GaO and InO, HSE06's median miss was 5%, with eight within 30%, which passes our bars of 15% and three quarters. r²SCAN's was 5%, and LAK's 6%. But the only Ga and In among them, in GaO and InO, were 46 and 68% too small in HSE06, 30 and 44% in r²SCAN, and 10 and 12% in LAK. We found no measured coupling of a vacancy, or in a film."], "members": [{"member": "cell 1, site 119, In 18 (4 O)", "note": "Its form is shallow in r²SCAN, and may ionise in a larger cell. Its form lies over another that a wider search found at its site.", "r²SCAN": 4569.0, "LAK": 4763.0, "HSE06": 4937.0}, {"member": "cell 1, site 119, from a later search, In 14 (4 O)", "r²SCAN": 2459.0, "LAK": 2531.0, "HSE06": 2613.0}, {"member": "cell 1, site 162, In 9 (4 O)", "r²SCAN": 2223.0, "LAK": 2216.0, "HSE06": 2381.0}, {"member": "cell 1, site 77, In 7 (4 O)", "note": "Its form is shallow in r²SCAN, and may ionise in a larger cell.", "r²SCAN": 4211.0, "LAK": 4455.0, "HSE06": 4913.0}, {"member": "cell 1, site 94, In 13 (4 O)", "note": "Its form is shallow in r²SCAN, and may ionise in a larger cell.", "r²SCAN": 2851.0, "LAK": 2950.0, "HSE06": 3091.0}, {"member": "cell 2, site 100, In 7 (5 O)", "note": "Its form is shallow in r²SCAN, and may ionise in a larger cell.", "r²SCAN": 3429.0, "LAK": 3415.0, "HSE06": 3824.0}, {"note": "Its form is shallow in r²SCAN, and may ionise in a larger cell. Its form relaxes to another structure in HSE06, and ionises."}, {"member": "cell 3, site 110, In 4 (4 O)", "r²SCAN": 3571.0, "LAK": 3534.0, "HSE06": 3733.0}, {"member": "cell 3, site 151, In 9 (4 O)", "r²SCAN": 2962.0, "LAK": 3003.0, "HSE06": 3223.0}, {"member": "cell 4, site 92, In 16 (4 O)", "r²SCAN": 1057.0, "LAK": 945.0, "HSE06": 1150.0}, {"member": "cell 5, site 102, In 2 (4 O)", "note": "Its form is shallow in r²SCAN, and may ionise in a larger cell.", "r²SCAN": 3032.0, "LAK": 3021.0, "HSE06": 3344.0}, {"member": "cell 5, site 159, In 3 (4 O)", "r²SCAN": 2782.0, "LAK": 2693.0, "HSE06": 2913.0}, {"member": "cell 5, site 89, In 19 (4 O)", "note": "Its form is shallow in r²SCAN, and may ionise in a larger cell.", "r²SCAN": 2789.0, "LAK": 2838.0, "HSE06": 3059.0}, {"member": "cell 5, site 92, In 12 (5 O)", "note": "Its form is shallow in r²SCAN, and may ionise in a larger cell.", "r²SCAN": 1335.0, "LAK": 1351.0, "HSE06": 1544.0}, {"member": "cell 6, site 149, In 18 (5 O)", "note": "Its form is shallow in r²SCAN, and may ionise in a larger cell.", "r²SCAN": 1810.0, "LAK": 1717.0, "HSE06": 1926.0}, {"member": "cell 6, site 92, In 10 (4 O)", "note": "Its form is shallow in r²SCAN, and may ionise in a larger cell.", "r²SCAN": 3232.0, "LAK": 3212.0, "HSE06": 3538.0}, {"member": "cell 7, site 105, In 5 (4 O)", "r²SCAN": 2495.0, "LAK": 2470.0, "HSE06": 2667.0}, {"member": "cell 7, site 145, In 10 (5 O)", "note": "Its form is shallow in r²SCAN, and may ionise in a larger cell.", "r²SCAN": 1834.0, "LAK": 1762.0, "HSE06": 1997.0}, {"member": "cell 8, site 101, In 11 (5 O)", "r²SCAN": 2506.0, "LAK": 2422.0, "HSE06": 2767.0}, {"member": "cell 8, site 111, In 5 (5 O)", "note": "Its form is shallow in r²SCAN, and may ionise in a larger cell.", "r²SCAN": 1790.0, "LAK": 1799.0, "HSE06": 2066.0}, {"member": "cell 8, site 155, In 23 (5 O)", "note": "Its form is shallow in r²SCAN, and may ionise in a larger cell.", "r²SCAN": 3158.0, "LAK": 3215.0, "HSE06": 3430.0}, {"member": "cell 8, site 160, In 9 (5 O)", "note": "Its form is shallow in r²SCAN, and may ionise in a larger cell. Its form lies over another that a wider search found at its site.", "r²SCAN": 2268.0, "LAK": 2161.0, "HSE06": 2515.0}, {"member": "cell 8, site 160, from a later search, In 9 (4 O)", "note": "Its form is shallow in r²SCAN, and may ionise in a larger cell.", "r²SCAN": 4627.0, "LAK": 4790.0, "HSE06": 5236.0}, {"member": "cell 8, site 93, In 14 (4 O)", "r²SCAN": 4374.0, "LAK": 4574.0, "HSE06": 4599.0}]}, {"quantity": "⁶⁷Zn's isotropic coupling at the metal with the most spin at charge +1, in MHz", "methods_and_checks": ["Plane-wave PAW DFT in VASP 6.6.1, with the potentials In_d, Ga_d_GW, Zn, O and H, at 450 eV, in a periodic amorphous cell of about 72 metal atoms, made self-consistent at the one k-point (¼, ¼, ¼). Each run begins with a rough one in PBEsol, which in a charged cell gives a BRMIX warning, as it starts from neutral atoms. Every run is a single point at a structure that r²SCAN relaxed in our DFT code, in a cell that a learned potential had quenched. A defect's structure is a minimum from a search about one site. It needn't be the lowest there, nor its charge the stable one. The cell has one defect for about 100 O, and a uniform background cancels any charge. Its O are matched to the perfect film's by the least movement, which also names any vacant site, and a distance from the defect is from the nearest of that site and its H. r²SCAN and LAK are meta-GGAs, and HSE06 is a screened hybrid. A hyperfine coupling, as ESR or ENDOR sees it, is between the cell's one unpaired electron and a nucleus, with the atoms at rest, scalar relativity and no spin–orbit coupling. It has an isotropic (Fermi contact) part and a dipolar one, and its principal values include both. The core's polarisation is included for O, and left out for the metals. The nuclear g-factors are 5.586 for ¹H, −0.758 for ¹⁷O, 1.231 for ¹¹⁵In, 1.344 for ⁶⁹Ga and 0.350 for ⁶⁷Zn, from PySCF's table. An atom's spin is that within its own sphere, so the atoms' spins add up to less than one, and H's small sphere holds only about 37% of a neutral H atom's. The spread is the share of the atoms over which the spin lies, by the participation ratio of their spins' sizes. The pattern's standard deviation is that in field of all the ESR lines together, resolved splittings included, from the couplings of all the cell's In, Ga and H, taken as those isotopes, over all directions, at a g of 2 and in a much greater field. It isn't one line's width, and where one nucleus gives most of it, ESR may see separate lines. In, Ga and Zn count as bonded to O within 2.65, 2.35 and 2.5 Å, and to H within 2.45, 2.2 and 2.25, and H to O within 1.3. Such a form is almost never the stable one, and many sites have none. Of about 2,100, 99% lay over the mean of the two neighbouring charges in HSE06, and a neutral H atom by 1.7 to 3.2 eV. In eight small radicals in r²SCAN, each element's largest principal values were on average within 3% of those of PySCF with all electrons. In another, whose spin lies in a p orbital of O, r²SCAN's isotropic part there was 50% too large, and HSE06's 4%. At a Zn with spin in its d shell, the core's term that is left out can exceed the isotropic coupling. In six defects' cells in r²SCAN, four k-points moved the largest isotropic coupling by at most 3%, though in three the gap closed, so a larger cell, which wasn't tried, might not hold the electron so. LAK's and HSE06's values are at r²SCAN's structure, and would differ at their own. No second code has repeated a film. Against the largest principal values at ten nuclei, of interstitial Zn in ZnSe, H in CaF₂, muonium in MgO and the radicals ZnH, GaO and InO, HSE06's median miss was 5%, with eight within 30%, which passes our bars of 15% and three quarters. r²SCAN's was 5%, and LAK's 6%. But the only Ga and In among them, in GaO and InO, were 46 and 68% too small in HSE06, 30 and 44% in r²SCAN, and 10 and 12% in LAK. We found no measured coupling of a vacancy, or in a film."], "members": [{"member": "cell 1, site 157, Zn 64 (2 O)", "note": "Its form is shallow in r²SCAN, and may ionise in a larger cell.", "r²SCAN": 332.0, "LAK": 332.0, "HSE06": 342.0}, {"member": "cell 2, site 136, Zn 71 (2 O)", "note": "Its form is shallow in r²SCAN, and may ionise in a larger cell.", "r²SCAN": 721.0, "LAK": 721.0, "HSE06": 755.0}, {"member": "cell 6, site 119, Zn 52 (3 O)", "r²SCAN": 310.0, "LAK": 315.0, "HSE06": 305.0}, {"member": "cell 6, site 132, Zn 71 (3 O)", "r²SCAN": 361.0, "LAK": 373.0, "HSE06": 375.0}], "agreement": {"margin": 10.0, "all methods": {"on_each_member's_sign": {"agree": 4, "disagree": 0}, "on_each_pair's_order": {"agree": 6, "disagree": 0}}, "LAK against r²SCAN": {"on_each_member's_sign": {"agree": 4, "disagree": 0}, "on_each_pair's_order": {"agree": 6, "disagree": 0}, "mean_difference": 4.25, "mean_absolute_difference_as_percent_of_the_mean_size": 1.0, "mean_absolute_difference_in_changes_between_members_as_percent_of_their_mean_size": 3.2}, "HSE06 against r²SCAN": {"on_each_member's_sign": {"agree": 4, "disagree": 0}, "on_each_pair's_order": {"agree": 6, "disagree": 0}, "mean_difference": 13.2, "mean_absolute_difference_as_percent_of_the_mean_size": 3.7, "mean_absolute_difference_in_changes_between_members_as_percent_of_their_mean_size": 9.6}}}, {"quantity": "⁶⁹Ga's isotropic coupling at the metal with the most spin at charge +1, in MHz", "methods_and_checks": ["Plane-wave PAW DFT in VASP 6.6.1, with the potentials In_d, Ga_d_GW, Zn, O and H, at 450 eV, in a periodic amorphous cell of about 72 metal atoms, made self-consistent at the one k-point (¼, ¼, ¼). Each run begins with a rough one in PBEsol, which in a charged cell gives a BRMIX warning, as it starts from neutral atoms. Every run is a single point at a structure that r²SCAN relaxed in our DFT code, in a cell that a learned potential had quenched. A defect's structure is a minimum from a search about one site. It needn't be the lowest there, nor its charge the stable one. The cell has one defect for about 100 O, and a uniform background cancels any charge. Its O are matched to the perfect film's by the least movement, which also names any vacant site, and a distance from the defect is from the nearest of that site and its H. r²SCAN and LAK are meta-GGAs, and HSE06 is a screened hybrid. A hyperfine coupling, as ESR or ENDOR sees it, is between the cell's one unpaired electron and a nucleus, with the atoms at rest, scalar relativity and no spin–orbit coupling. It has an isotropic (Fermi contact) part and a dipolar one, and its principal values include both. The core's polarisation is included for O, and left out for the metals. The nuclear g-factors are 5.586 for ¹H, −0.758 for ¹⁷O, 1.231 for ¹¹⁵In, 1.344 for ⁶⁹Ga and 0.350 for ⁶⁷Zn, from PySCF's table. An atom's spin is that within its own sphere, so the atoms' spins add up to less than one, and H's small sphere holds only about 37% of a neutral H atom's. The spread is the share of the atoms over which the spin lies, by the participation ratio of their spins' sizes. The pattern's standard deviation is that in field of all the ESR lines together, resolved splittings included, from the couplings of all the cell's In, Ga and H, taken as those isotopes, over all directions, at a g of 2 and in a much greater field. It isn't one line's width, and where one nucleus gives most of it, ESR may see separate lines. In, Ga and Zn count as bonded to O within 2.65, 2.35 and 2.5 Å, and to H within 2.45, 2.2 and 2.25, and H to O within 1.3. Such a form is almost never the stable one, and many sites have none. Of about 2,100, 99% lay over the mean of the two neighbouring charges in HSE06, and a neutral H atom by 1.7 to 3.2 eV. In eight small radicals in r²SCAN, each element's largest principal values were on average within 3% of those of PySCF with all electrons. In another, whose spin lies in a p orbital of O, r²SCAN's isotropic part there was 50% too large, and HSE06's 4%. At a Zn with spin in its d shell, the core's term that is left out can exceed the isotropic coupling. In six defects' cells in r²SCAN, four k-points moved the largest isotropic coupling by at most 3%, though in three the gap closed, so a larger cell, which wasn't tried, might not hold the electron so. LAK's and HSE06's values are at r²SCAN's structure, and would differ at their own. No second code has repeated a film. Against the largest principal values at ten nuclei, of interstitial Zn in ZnSe, H in CaF₂, muonium in MgO and the radicals ZnH, GaO and InO, HSE06's median miss was 5%, with eight within 30%, which passes our bars of 15% and three quarters. r²SCAN's was 5%, and LAK's 6%. But the only Ga and In among them, in GaO and InO, were 46 and 68% too small in HSE06, 30 and 44% in r²SCAN, and 10 and 12% in LAK. We found no measured coupling of a vacancy, or in a film."], "members": [{"member": "cell 1, site 97, Ga 32 (3 O)", "note": "Its form is shallow in r²SCAN, and may ionise in a larger cell.", "r²SCAN": 2269.0, "LAK": 2422.0, "HSE06": 2379.0}, {"member": "cell 2, site 164, Ga 29 (3 O)", "note": "Its form is shallow in r²SCAN, and may ionise in a larger cell.", "r²SCAN": 1852.0, "LAK": 1941.0, "HSE06": 1921.0}, {"member": "cell 2, site 83, Ga 42 (3 O)", "note": "Its form is shallow in r²SCAN, and may ionise in a larger cell.", "r²SCAN": 2377.0, "LAK": 2521.0, "HSE06": 2453.0}, {"member": "cell 2, site 89, Ga 40 (3 O)", "r²SCAN": 4466.0, "LAK": 4725.0, "HSE06": 4657.0}, {"member": "cell 3, site 113, Ga 46 (4 O)", "r²SCAN": 1231.0, "LAK": 1227.0, "HSE06": 1265.0}, {"member": "cell 3, site 119, Ga 26 (3 O)", "note": "Its form is shallow in r²SCAN, and may ionise in a larger cell. Its form lies over another that a wider search found at its site.", "r²SCAN": 1579.0, "LAK": 1698.0, "HSE06": 1665.0}, {"member": "cell 3, site 119, from a later search, Ga 26 (3 O)", "note": "Its form is shallow in r²SCAN, and may ionise in a larger cell.", "r²SCAN": 1559.0, "LAK": 1690.0, "HSE06": 1636.0}, {"member": "cell 3, site 145, Ga 45 (3 O)", "r²SCAN": 1293.0, "LAK": 1339.0, "HSE06": 1369.0}, {"member": "cell 3, site 72, Ga 30 (3 O)", "r²SCAN": 1581.0, "LAK": 1661.0, "HSE06": 1629.0}, {"member": "cell 4, site 102, Ga 24 (3 O)", "r²SCAN": 1094.0, "LAK": 1103.0, "HSE06": 1161.0}, {"member": "cell 4, site 106, Ga 34 (3 O)", "r²SCAN": 1940.0, "LAK": 2057.0, "HSE06": 2005.0}, {"member": "cell 4, site 162, Ga 26 (3 O)", "note": "Its form is shallow in r²SCAN, and may ionise in a larger cell.", "r²SCAN": 2010.0, "LAK": 2165.0, "HSE06": 2124.0}, {"member": "cell 5, site 96, Ga 27 (3 O)", "note": "Its form is shallow in r²SCAN, and may ionise in a larger cell.", "r²SCAN": 1580.0, "LAK": 1693.0, "HSE06": 1647.0}, {"member": "cell 6, site 131, Ga 47 (4 O)", "note": "Its form relaxes to another structure in HSE06, and ionises.", "r²SCAN": 1107.0, "LAK": 1153.0, "HSE06": 1195.0}, {"member": "cell 6, site 161, Ga 42 (3 O)", "note": "Its form is shallow in r²SCAN, and may ionise in a larger cell.", "r²SCAN": 2337.0, "LAK": 2467.0, "HSE06": 2429.0}, {"member": "cell 7, site 114, Ga 31 (3 O)", "r²SCAN": 1215.0, "LAK": 1226.0, "HSE06": 1239.0}, {"member": "cell 7, site 117, Ga 42 (3 O)", "r²SCAN": 2097.0, "LAK": 2194.0, "HSE06": 2130.0}, {"member": "cell 7, site 124, Ga 36 (3 O)", "note": "Its form is shallow in r²SCAN, and may ionise in a larger cell.", "r²SCAN": 1107.0, "LAK": 1177.0, "HSE06": 1164.0}, {"member": "cell 7, site 140, Ga 27 (3 O)", "note": "Its form lies over another that a wider search found at its site.", "r²SCAN": 825.0, "LAK": 808.0, "HSE06": 809.0}, {"member": "cell 7, site 140, from a later search, Ga 27 (3 O)", "note": "Its form is shallow in r²SCAN, and may ionise in a larger cell.", "r²SCAN": 2019.0, "LAK": 2053.0, "HSE06": 2070.0}, {"member": "cell 7, site 153, Ga 34 (3 O)", "r²SCAN": 1624.0, "LAK": 1684.0, "HSE06": 1646.0}, {"member": "cell 8, site 114, Ga 39 (3 O)", "note": "Its form lies over another that a wider search found at its site.", "r²SCAN": 836.0, "LAK": 826.0, "HSE06": 835.0}, {"member": "cell 8, site 114, from a later search, Ga 34 (3 O)", "r²SCAN": 1085.0, "LAK": 1096.0, "HSE06": 1114.0}, {"member": "cell 8, site 121, Ga 27 (3 O)", "note": "Its form is shallow in r²SCAN, and may ionise in a larger cell.", "r²SCAN": 2032.0, "LAK": 2152.0, "HSE06": 2123.0}, {"member": "cell 8, site 126, Ga 43 (3 O)", "r²SCAN": 1423.0, "LAK": 1493.0, "HSE06": 1516.0}], "agreement": {"margin": 10.0, "all methods": {"on_each_member's_sign": {"agree": 25, "disagree": 0}, "on_each_pair's_order": {"agree": 282, "disagree": 4, "too_close_to_tell": 14}}, "LAK against r²SCAN": {"on_each_member's_sign": {"agree": 25, "disagree": 0}, "on_each_pair's_order": {"agree": 285, "disagree": 3, "too_close_to_tell": 12}, "mean_difference": 81.3, "mean_absolute_difference_as_percent_of_the_mean_size": 4.9, "mean_absolute_difference_in_changes_between_members_as_percent_of_their_mean_size": 10.0}, "HSE06 against r²SCAN": {"on_each_member's_sign": {"agree": 25, "disagree": 0}, "on_each_pair's_order": {"agree": 286, "disagree": 1, "too_close_to_tell": 13}, "mean_difference": 65.7, "mean_absolute_difference_as_percent_of_the_mean_size": 3.9, "mean_absolute_difference_in_changes_between_members_as_percent_of_their_mean_size": 6.2}}}]}